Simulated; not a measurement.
{"formula": "Ba2UTe4", "space_group": "Pbam", "property": "magnetic ground state among collinear orders", "method": {"name": "r²SCAN+rVV10", "program": "dft", "known_error": "On compounds of Ce, Yb and the actinides in our tests, it told rightly whether a magnet has a net moment or is an antiferromagnet in 29 of 41, and gave moments to 30 of 43 that have no magnetic order. Its competing phases and elements may have used any of our builds. Put on one zero, their energies agreed within 0.13 meV per atom in nine of ten, but about one magnetic run in fifty ended in another state."}, "notes": ["The moments are spins alone, and a site's is that within a sphere whose radius is about 0.4 of its atom's shortest bond.", "A label such as Te1 counts that element's sites, in the structure's order.", "The values with spin–orbit coupling rest on a further run, with no atom moved and the spins started along c. All the others leave it out. A small change in an actinide's spin doesn't show that the coupling matters little.", "A partly filled 5f shell has several states in r²SCAN, and a calculation can end in one that is up to 0.1 eV per atom above the lowest, with another gap and another ranking of the magnetic orders.", "The moments on uranium are the spins alone, without the orbital moment, which opposes the spin and is usually as large or larger. The real moments on uranium, and their order, may be quite different, or they may vanish."], "caution": "Some of these results are doubtful; see the notes after them.", "structure": {"cell": {"a": 8.6, "b": 13.606, "c": 4.806}, "sites": [["Ba", "4g", 0.0882, 0.3199, 0], ["U", "2b", 0, 0, 0.5], ["Te", "4g", 0.2225, 0.0532, 0], ["Te", "4h", 0.1302, 0.7954, 0.5]], "relaxed_in": "r²SCAN+rVV10", "starting_structure": "a calculated one from the Alexandria database"}, "values": {"magnetic_order": "antiferromagnetic", "kind_of_order_is_decided_in_this_method": true, "net_moment_μB_per_formula_unit": 0.0, "site_moments_μB": {"U": [2.18, -2.18], "Te1": [0.05, -0.05], "Te2": [0.05, -0.05]}, "with_spin_orbit": {"sizes_of_spin_moments_μB": {"U": 2.05}}, "without_it_on_the_same_k_points": {"sizes_of_spin_moments_μB": {"U": 2.18}}, "list_of_orders": [{"order": "the ground state's order (spins opposed in none of the U–U pairs at 4.81 Å and all at 8.05 Å)", "energy_meV_per_magnetic_atom": -3.8}, {"order": "spins opposed in all of the U–U pairs at 4.81 Å and none at 8.05 Å", "energy_meV_per_magnetic_atom": -2.1}, {"order": "spins opposed in none of the U–U pairs at 4.81 Å and half at 8.05 Å", "energy_meV_per_magnetic_atom": -1.8}, {"order": "parallel spins", "energy_meV_per_magnetic_atom": 0}]}, "ground_state": {"method": "r²SCAN+rVV10", "program": "dft", "energy_above_hull_meV_per_atom": 37}, "notes_on_the_results": {"notes": ["By their coarse meshes of k-points, the list's energies can be several meV off.", "Spins are parallel out to 4.81 Å, and opposed in all of the U–U pairs at 8.05 Å and in none at 8.60 Å. The spins form alternating (010) layers, 6.8 Å apart.", "This is the lowest state found from seven collinear starts. The list's distances and energies, per U, are from rougher runs with fewer k-points, on the structure relaxed from parallel spins. With the full k-points, and relaxed only where that promised a gain, this state lies 3.1 meV per U below parallel spins. Relaxing this order promised next to no gain, so its structure is the one to which the parallel start relaxed. The list leaves out further states, from +7.8 up.", "In r²SCAN+rVV10, a gap as narrow as this crystal's is often half the real one, or less."]}}